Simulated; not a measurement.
{"formula": "YInO3", "space_group": "P6_3cm", "property": "the electronic and static permittivities, Born charges and optical vibrations at Γ", "method": {"name": "the dielectric response, starting from the crystal as relaxed in PBE", "program": "our DFT code", "run_in": "PBE", "as_run": ["Our DFT code calculated the response to a field and the vibrations at Γ by perturbation theory in PBE, for the relaxed crystal."], "by_quantity": ["birefringence: PBE, of the electrons alone, at long wavelengths; in size", "refractive index: PBE, of the electrons alone, at long wavelengths"], "in_general": "Perturbation theory gives the electronic permittivity and, except in most magnets, the Born charges. Where it can't take the ground state's functional, another stands in. Harmonic vibrations give the ions' part. Against measurements, r²SCAN's electronic permittivity was typically 5% off (HSE06's 2%), at worst 31% high or 66% low, and the top frequency 3%. Across 120 crystals, r²SCAN's static permittivity was typically 4% off below 20, and 21% above. Our DFT code gives the electrons' response and force constants. A repeat uses VASP. Our own scripts take slopes where runs give only forces or Berry phases, impose symmetry and sum rules, find the modes, and apply Gonze and Lee's formulas."}, "notes": ["Our DFT code calculated the response to a field and the vibrations at Γ by perturbation theory in PBE, for the relaxed crystal."], "structure": {"cell": {"a": 6.345, "c": 12.361}, "sites": [["Y", "2a", 0, 0, 0], ["Y", "4b", "1/3", "2/3", 0.035], ["In", "6c", 0.3335, 0, 0.2697], ["O", "2a", 0, 0, 0.3032], ["O", "4b", "1/3", "2/3", 0.2399], ["O", "6c", 0.306, 0, 0.0977], ["O", "6c", 0.3625, 0, 0.4397]], "relaxed_in": "PBE", "starting_structure": "a measured one from the Crystallography Open Database"}, "values": {"electronic_permittivity": 4.47, "static_permittivity": 14.2, "refractive_index": 2.113, "birefringence": 0.047, "lowest_optical_vibration_at_Γ_in_cm⁻¹": 73, "highest_vibration_at_Γ_without_the_longitudinal_shift_in_cm⁻¹": 603, "highest_vibration_at_Γ_with_the_longitudinal_shift_in_cm⁻¹": 611}, "notes_on_the_results": {"notes": ["Electronic permittivity ε∞, with the ions held: 4.40 in the plane of a and b and 4.60 along c, with a mean of 4.47. Well below the gap and above the vibrations, the mean gives a refractive index of 2.113, and the birefringence is 0.047, with the higher index for a field along c.", "Born charges in e, as means over directions, with their range over an element's sites: Y +3.77 to +3.78, In +3.09, O −2.37 to −2.16.", "Static permittivity, with the ions free and the cell held: 14.4 in the plane of a and b and 13.7 along c, with a mean of 14.2. Of the 9.72 that the ions add to the mean, 5.58 comes from the vibration at 264 cm⁻¹ (kinetic energy 81% O and 15% Y) and 0.95 from that at 311 cm⁻¹ (59% O and 36% In). The lowest vibration that adds 0.1 or more is at 150 cm⁻¹ (97% Y), and adds 0.15. The polar vibrations' mean frequency, weighted by what each adds and taken over inverse squares, is 266 cm⁻¹.", "Optical vibrations at Γ, without the longitudinal shift, run from 73 to 603 cm⁻¹, and number 87. The lowest one's kinetic energy is 61% In, 27% Y and 12% O, and the highest one's 91% O. With the field that a long polar wave brings, the highest frequency in any direction is 611 cm⁻¹, and that vibration's kinetic energy is 87% O."]}, "run_times": {"this_calculation": ["Our DFT code, PBE DFPT Γ-point phonons, permittivity and Born charges with their ground state (30 atoms, 75 k-points, 144-point k-mesh for the field's response in a reduced basis): 18 min on 16 vCPUs (Intel Xeon)."]}}